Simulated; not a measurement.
{"series": "Decomposition of Ru(CO)3(L) in the gas", "what_changes": "the ligand L", "about": "These values are gathered from the members' own records, and the series may have further members that aren't given here. A pair of members is compared in the methods that have both. The methods disagree on it if two put it in opposite orders, each by more than any stated margin, and it's otherwise too close to tell if one is within that margin. Signs are counted likewise. A percentage is null where the mean size is within the margin. Agreement between methods doesn't show that they're right.", "quantities": [{"quantity": "log10 of the forward rate per second of the first step of decomposition, or of a ceiling on it, at 300 °C", "methods_and_checks": ["Single points in Gaussian bases in the DFT code, on PBE0-D3(BJ) structures, for the single steps that a search with the learned potential OrbMol-v2 found likeliest. Saddles have transition-state theory's rates, and bonds that break without one a ceiling, from rejoining at every collision. The rates are for 10 Pa of the vapour in 100 Pa of N2, and are forward ones alone, so less is lost where the products rejoin. Surfaces, chains and routes of several steps aren't counted, and can be far faster. Against 5 measured rates of silanes' and aluminium alkyls' eliminations at high pressure, the rates were off by a mean factor of 18.1 in ωB97M-V, 19.8 in PBE0-D3(BJ) and 86.0 in r²SCAN-D4. As free-energy barriers, in ωB97M-V, 8 differences between them of over 0.2 eV (0.68 on average) were 29% off, and 100% had the right sign. So ωB97M-V missed our pass mark (tenfold, with differences under 50% off and 85% right in sign). No transition metal's rate was checked, nor the slowing at low pressure."], "members": [{"member": "Ru(CH2CHCHCH2)(CO)3", "note": "In ωB97M-V at 300 °C the fastest is Ru(CH2CHCHCH2)(CO)3 → Ru(CH2CHCHCH2)(CO)2 + CO, which has only a ceiling. It's for single molecules, with no oligomer counted.", "ωB97M-V": 3.8, "PBE0-D3(BJ)": 2.2, "r²SCAN-D4": 1.8, "ωB97M(2)": 2.5, "CCSD(T)": 3.5}, {"member": "Ru(chd)(CO)3", "note": "In ωB97M-V at 300 °C the fastest is Ru(chd)(CO)3 → Ru(chd)(CO)2 + CO, which has only a ceiling. It's for single molecules, with no oligomer counted. Its own record has doubts.", "ωB97M-V": 4.0, "PBE0-D3(BJ)": 2.3, "r²SCAN-D4": 1.9, "ωB97M(2)": 2.7, "CCSD(T)": 3.7}, {"member": "Ru(cod)(CO)3", "note": "In ωB97M-V at 300 °C the fastest is Ru(cod)(CO)3 → Ru(cod)(CO)2 + CO, which has only a ceiling. It's for single molecules, with no oligomer counted. Its own record has doubts.", "ωB97M-V": 5.7, "PBE0-D3(BJ)": 4.5, "r²SCAN-D4": 4.5, "ωB97M(2)": 5.0, "CCSD(T)": 5.8}, {"member": "Ru(dmbd)(CO)3", "note": "In ωB97M-V at 300 °C the fastest is Ru(dmbd)(CO)3 → Ru(dmbd)(CO)2 + CO, which has only a ceiling. It's for single molecules, with no oligomer counted.", "ωB97M-V": 3.8, "PBE0-D3(BJ)": 2.1, "r²SCAN-D4": 1.7, "ωB97M(2)": 2.4, "CCSD(T)": 3.4}, {"member": "Ru(tmm)(CO)3", "note": "In ωB97M-V at 300 °C the fastest is Ru(tmm)(CO)3 → Ru(tmm)(CO)2 + CO, which has only a ceiling. It's for single molecules, with no oligomer counted. Its own record has doubts.", "ωB97M-V": 2.4, "PBE0-D3(BJ)": 0.6, "r²SCAN-D4": 0.2, "ωB97M(2)": 1.1, "CCSD(T)": 2.0}], "agreement": {"margin": 0.5, "all methods": {"on_each_member's_sign": {"agree": 4, "disagree": 0, "too_close_to_tell": 1}, "on_each_pair's_order": {"agree": 7, "disagree": 0, "too_close_to_tell": 3}}, "PBE0-D3(BJ) against ωB97M-V": {"on_each_member's_sign": {"agree": 5, "disagree": 0}, "on_each_pair's_order": {"agree": 7, "disagree": 0, "too_close_to_tell": 3}, "mean_difference": -1.6, "mean_absolute_difference_as_percent_of_the_mean_size": 40.6, "mean_absolute_difference_in_changes_between_members_as_percent_of_their_mean_size": 19.1}, "r²SCAN-D4 against ωB97M-V": {"on_each_member's_sign": {"agree": 4, "disagree": 0, "too_close_to_tell": 1}, "on_each_pair's_order": {"agree": 7, "disagree": 0, "too_close_to_tell": 3}, "mean_difference": -1.92, "mean_absolute_difference_as_percent_of_the_mean_size": 48.7, "mean_absolute_difference_in_changes_between_members_as_percent_of_their_mean_size": 30.9}, "ωB97M(2) against ωB97M-V": {"on_each_member's_sign": {"agree": 5, "disagree": 0}, "on_each_pair's_order": {"agree": 7, "disagree": 0, "too_close_to_tell": 3}, "mean_difference": -1.2, "mean_absolute_difference_as_percent_of_the_mean_size": 30.5, "mean_absolute_difference_in_changes_between_members_as_percent_of_their_mean_size": 20.6}, "CCSD(T) against ωB97M-V": {"on_each_member's_sign": {"agree": 5, "disagree": 0}, "on_each_pair's_order": {"agree": 7, "disagree": 0, "too_close_to_tell": 3}, "mean_difference": -0.26, "mean_absolute_difference_as_percent_of_the_mean_size": 7.6, "mean_absolute_difference_in_changes_between_members_as_percent_of_their_mean_size": 16.2}}}]}